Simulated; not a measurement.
{"formula": "C6H10O3N2·H2O", "space_group": "P1", "property": "refractive index and optical absorption", "method": {"name": "r²SCAN+rVV10 by independent particles, moved to HSE06's gap, without excitons, local fields, phonons or spin–orbit coupling", "program": "dft", "known_error": "In our tests on three crystals of molecules or rare-gas atoms the refractive index was 6 to 9% too high, partly because their relaxed cells are denser than the measured ones."}, "notes": ["Local fields, which are strong in a molecule or a molecular ion, would lower the index most along its bonds, and can halve the birefringence, though they hardly changed a carbonate's.", "The onsets rest on HSE06's gap, which is too narrow in such crystals, and leave out excitons, which lower a real edge and so take back much of that error, or reverse it. In our two tests, that gap lay 0.3 and 0.4 eV above the measured edge of absorption.", "The remaining notes are on the crystal's structure and ground state.", "In a crystal of molecules, the gap in r²SCAN+rVV10 was typically 35 to 45% narrower than by G₀W₀ in our tests."], "values": {"refractive_index_at_long_wavelengths": 1.62, "electronic_permittivity": 2.62, "refractive_index_at_589_nm": 1.64, "refractive_index_at_589_nm_by_polarisation": {"at 46° from b": 1.52, "at 44° from b": 1.62, "at 42° from c": 1.75}, "birefringence_at_long_wavelengths": 0.216, "birefringence_at_589_nm": 0.232, "abbe_number": 54, "onset_of_direct_absorption_at_1_per_μm_eV": 6.22, "onset_above_band_gap_eV": 0.27, "onset_of_direct_absorption_at_10_per_μm_eV": 6.38, "direct_absorption_at_589_nm_per_μm": 0, "efficiency_of_an_ideal_solar_cell_0.5_μm_thick_by_direct_absorption_percent": 0.0}, "structure": {"cell": {"a": 4.636, "b": 5.076, "c": 8.139, "alpha": 94.98, "beta": 91.7, "gamma": 100.89}, "sites": [["C", "1a", 0, 0, 0], ["C", "1a", 0.0434, 0.359, 0.8015], ["C", "1a", 0.5321, 0.0328, 0.6296], ["C", "1a", 0.6814, 0.2904, 0.5637], ["C", "1a", 0.7551, 0.2333, 0.3829], ["C", "1a", 0.838, 0.1554, 0.8899], ["H", "1a", 0.0797, 0.5789, 0.6062], ["H", "1a", 0.1376, 0.887, 0.9279], ["H", "1a", 0.1375, 0.1359, 0.0943], ["H", "1a", 0.2238, 0.6016, 0.2555], ["H", "1a", 0.3496, 0.562, 0.0822], ["H", "1a", 0.5298, 0.7942, 0.8128], ["H", "1a", 0.5234, 0.4267, 0.5664], ["H", "1a", 0.5582, 0.1206, 0.3139], ["H", "1a", 0.7093, 0.2751, 0.9674], ["H", "1a", 0.6949, 0.5498, 0.2748], ["H", "1a", 0.8415, 0.8604, 0.0628], ["H", "1a", 0.9245, 0.1092, 0.3787], ["O", "1a", 0.2881, 0.4707, 0.8672], ["O", "1a", 0.3232, 0.886, 0.5487], ["O", "1a", 0.4051, 0.6393, 0.1955], ["O", "1a", 0.8661, 0.478, 0.3159], ["N", "1a", 0.639, 0.9696, 0.7723], ["N", "1a", 0.9496, 0.4217, 0.6572]], "relaxed_in": "r²SCAN+rVV10", "starting_structure": "a measured one from the Crystallography Open Database"}, "ground_state": {"method": "r²SCAN+rVV10", "program": "dft", "energy_above_hull_meV_per_atom": 129, "magnetic_order": "none"}, "notes_on_the_results": {"notes": ["Every transition is moved up by 1.24 eV, which makes the least direct gap 6.21 eV, as in HSE06. The band gap in HSE06 is 5.95 eV, and without phonons nothing is absorbed between the two.", "The transition across r²SCAN+rVV10's least direct gap, at Γ, is weak: its Kane energy 2|p|²/m is 0.04 eV, as a mean over polarisations. The first transition at that point whose mean Kane energy is 1 eV or more lies 0.75 eV higher.", "Some polarisation reaches 1 per μm at 6.21 eV, and at 6.31 eV all of them do, a spread of 0.10 eV. The first polarisation lies at 37° from a and the last at 37° from c, 87° apart.", "Up to 13 eV, the mean ε₂, smoothed by 0.1 eV, has peaks of 3.3 at 6.9 eV and 1.4 at 9.6 eV.", "The remaining notes are on the crystal's structure and ground state.", "Its volume ends 8% smaller than in the measured structure from which it began. The calculation leaves out thermal and zero-point expansion.", "Another structure of this formula, a measured one (COD 2010804) in space group P2_1, made of separate C₆H₁₂O₄N₂ molecules, lies 6 meV per atom below the crystal."]}, "run_times": {"this_property": ["HSE06 single point with band energies (24 atoms, 32 k-points, bands at 4 k-points): 22 s on 16 vCPUs (Intel Xeon).", "r²SCAN+rVV10 single point with independent-particle optics (24 atoms, 100 k-points, 50-point k-mesh for the optics, 87 bands, k·p interpolation between the k-points): 23 s on 16 vCPUs (Intel Xeon).", "r²SCAN+rVV10 single point with independent-particle optics (24 atoms, 100 k-points, 1 k-point for the optics, 37 empty bands): 25 s on 16 vCPUs (Intel Xeon).", "Together these used 19 vCPU-minutes."]}}